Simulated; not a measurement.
{"formula": "Ca2C2I", "space_group": "P-1", "property": "orbital make-up of the electronic states", "method": {"name": "r²SCAN, with Löwdin's projections of the states", "program": "our DFT code", "known_error": "In our tests on 61 crystals, our DFT code and VASP agreed within 0.05 eV on a centre and 1 point on a share nine times in ten, but another choice of orbitals often changes a share by 10 to 60% of itself, and typically moves a centre by 0.1 eV, or by 0.3 for an early metal's d and 0.7 for a metal's p."}, "notes": ["Our DFT code projects the states on free atoms' orbitals, made orthogonal by Löwdin's method, and our own script averages over energy, so counts and shares are approximate.", "A shell's centre is the mean energy of the middle 80% of its filled states, over all its element's atoms, and its marks are the means around their 10% and 90% points. Its count includes its share of the bonds, so a formally empty shell has one too.", "Energies are from the Fermi level, and states are counted down to −17 eV. A shell may have gaps between its marks, so its centre is a mean and needn't be a level. Weight in a distant band can pull a mark far out, and the centre too.", "Densities of states are of both spins, and are converged to about 5%, except beside narrow peaks and in dips. Those at the Fermi level are averaged over about 0.1 eV, so beside a steep edge they take in its tail.", "The rest of the states lies in shells that aren't named, such as most elements' outer s, or in no orbital, as between the atoms. Most metals' empty p shells aren't projected on, so their neighbours' counts and shares take in part of that weight.", "The empty d shell of Ca is projected on for the shares, and not for the counts.", "The d shell of Ca is wide enough to take in part of the neighbours' states, so its weight at the Fermi level can be too high.", "These states are calculated without spin–orbit coupling, which would split I 5p."], "values": {"filled_shells": {"C 2p": {"electrons_per_atom": 3.5, "centre_eV": null, "lower_mark_eV": null, "upper_mark_eV": -2.5}, "I 5p": {"electrons_per_atom": 5.7, "centre_eV": -5.19, "lower_mark_eV": -6.1, "upper_mark_eV": -4.2}}, "states_at_the_fermi_level_per_eV_per_atom": 0.24, "mean_states_per_eV_per_atom_in_ranges_from_the_fermi_level": {"−1.5 to 0 eV": 0.13, "−0.3 to 0 eV": 0.27, "0 to 0.3 eV": 0.24, "0 to 1.5 eV": 0.38}, "shares_at_the_fermi_level_percent": {"Ca 3d": 55, "C 2p": 39, "I 5p": 1, "the rest": 5}, "states_at_the_fermi_level_per_eV_per_atom_of_its_element": {"Ca 3d": 0.33, "C 2p": 0.23, "I 5p": 0.018}}, "structure": {"cell": {"a": 4.227, "b": 7.338, "c": 7.648, "alpha": 78.25, "beta": 77.11, "gamma": 87.54}, "sites": [["Ca", "2i", 0.0073, 0.3452, 0.3361], ["Ca", "2i", 0.3361, 0.1163, 0.6988], ["C", "2i", 0.1322, 0.9791, 0.4465], ["C", "2i", 0.4069, 0.4343, 0.4978], ["I", "2i", 0.2634, 0.7385, 0.0109]], "relaxed_in": "r²SCAN", "starting_structure": "a calculated one from the Open Quantum Materials Database"}, "ground_state": {"method": "r²SCAN", "program": "our DFT code", "energy_above_hull_meV_per_atom": 37, "magnetic_order": "none"}, "notes_on_the_results": {"notes": ["Part of C 2p lies far down, among the s bands, which pull its lower mark down to −9.5 eV, and can pull its centre too, which comes out at −4.90 eV, so neither is given as a value.", "Within 1.5 eV of the Fermi level the density of states, per eV and atom and averaged over about 0.1 eV, is highest (0.84) at +1.20 eV. It stays above half of that from +0.88 to +1.38 eV. Unaveraged, it is under 0.002, as in a gap or a very light band, from about −3.47 to −0.92 eV."]}, "run_times": {"this_property": ["Our DFT code, r²SCAN single point with density of states, 2 runs (10 atoms, 225 k-points, 1,296-point k-mesh for the density of states): 1.7 min each on 16 vCPUs (Intel Xeon).", "Of these, the runs added for the analysis of the shells (methods run: r²SCAN) used 27 vCPU-minutes.", "Of these, the runs added for the analysis of the Fermi level (methods run: r²SCAN) used 27 vCPU-minutes.", "A calculation may also rest on runs that weren't added for it."]}}